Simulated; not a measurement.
{"formula": "KZnB3O6", "space_group": "P-1", "property": "effective masses", "method": {"name": "r²SCAN without spin–orbit coupling or phonons, as the bare bands' conductivity masses, averaged over each edge's carriers at 300 K", "program": "The DFT code and BoltzTraP2 26.3.1", "known_error": "We have no test on bands as narrow as its holes', whose masses depend strongly on the functional, and whose real carriers often hop as small polarons, while in our tests the electrons' masses of 12 semiconductors were 8% off HSE06's."}, "notes": ["A carrier's mass is the harmonic mean over directions.", "The distance to the next band is the least at one k-point, among the states within 0.1 eV of the edge.", "Coordinates of k are in the reciprocal axes of the conventional cell.", "The remaining notes are on the crystal's structure and ground state.", "The gap in r²SCAN is typically 20 to 30% too narrow, by our tests."], "values": {"electron_mass_mₑ": 0.59, "electron_masses_by_direction_mₑ": {"at 19° from [1−10]": 0.49, "at 11° from [01−1]": 0.65, "at 10° from [111]": 0.68}, "electron_density_of_states_mass_mₑ": 0.59, "effective_density_of_conduction_states_at_300_K_per_cm3": 1.1e+19, "conduction_bottom_at": "Γ", "distance_to_the_next_conduction_band_eV": 2.32, "hole_mass_mₑ": 4.2, "hole_masses_by_direction_mₑ": {"at 8° from [101]": 2.3, "at 14° from the normal to the ac plane": 4.8, "at 15° from [10−1]": 14}, "hole_density_of_states_mass_mₑ": 7.2, "effective_density_of_valence_states_at_300_K_per_cm3": 4.8e+20, "valence_top_at": "near k = (0.2, 0.46, −0.15)", "distance_to_the_next_valence_band_eV": 0.01}, "structure": {"cell": {"a": 6.737, "b": 6.927, "c": 7.058, "alpha": 63.16, "beta": 72.05, "gamma": 68.97}, "sites": [["K", "2i", 0.2413, 0.2049, 0.4212], ["Zn", "2i", 0.1733, 0.8522, 0.1284], ["B", "2i", 0.2033, 0.3165, 0.8331], ["B", "2i", 0.2555, 0.6805, 0.5662], ["B", "2i", 0.4039, 0.5055, 0.9057], ["O", "2i", 0.1292, 0.1389, 0.8815], ["O", "2i", 0.1761, 0.4931, 0.6342], ["O", "2i", 0.2198, 0.8513, 0.3798], ["O", "2i", 0.3032, 0.3276, 0.9675], ["O", "2i", 0.3585, 0.5832, 0.0841], ["O", "2i", 0.3617, 0.6862, 0.7013]], "relaxed_in": "r²SCAN", "starting_structure": "a measured one from the Crystallography Open Database"}, "ground_state": {"method": "r²SCAN", "program": "dft", "energy_above_hull_meV_per_atom": 6, "magnetic_order": "none"}, "run_times": {"this_property": ["r²SCAN single point with band energies, 5 runs (22 atoms, 48 k-points): from 12 s (bands at 106 k-points) to 20 s (bands at 320 k-points) on 16 vCPUs (AMD EPYC), summing to 79 s.", "r²SCAN single point with band energies (22 atoms, 48 k-points, bands at 1 k-point): 11 s on 4 vCPUs (AMD EPYC).", "BoltzTraP2, band interpolation and Boltzmann transport (22 atoms, 5 bands, 634 irreducible k-points): 9 s on 4 vCPUs (AMD EPYC).", "Together these used 22 vCPU-minutes."]}}